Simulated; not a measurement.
{"series": "The ions of Mo(CO)ₙ(PH3), in the gas", "what_changes": "the number of CO ligands, n", "about": "These values are gathered from the members' own records, and the series may have further members that aren't given here. A pair of members is compared in the methods that have both. The methods disagree on it if two put it in opposite orders, each by more than any stated margin, and it's otherwise too close to tell if one is within that margin. Signs are counted likewise. A percentage is null where the mean size is within the margin. Agreement between methods doesn't show that they're right.", "quantities": [{"quantity": "the vertical ionisation energy, in eV", "methods_and_checks": ["Single points in PySCF, in a triple-zeta basis with diffuse functions (quadruple zeta for CCSD(T)), on ωB97X-D3(BJ) structures, with a shared spin–orbit shift and, unless the value is vertical, zero-point energy. A member may never have been made. The check that follows covers only the members that are marked as within it. On 24 measured vertical ionisation energies of transition metals' compounds (d⁰ and d¹⁰ halides and oxides, metallocenes and two carbonyls), ωB97M-V is off by a mean of 0.22 eV (2.3%), which passes the limit of 5% that was set beforehand, as do its trends."], "agreement": {"margin": 0.05, "all methods": {"on_each_pair's_order": {"agree": 15, "disagree": 0}}, "PBE0-D3(BJ) against ωB97M-V": {"on_each_pair's_order": {"agree": 15, "disagree": 0}, "mean_difference": 0.2, "mean_absolute_difference_as_percent_of_the_mean_size": 2.8}, "r²SCAN-D4 against ωB97M-V": {"on_each_pair's_order": {"agree": 15, "disagree": 0}, "mean_difference": 0.293, "mean_absolute_difference_as_percent_of_the_mean_size": 4.2}, "B2GP-PLYP-D3(BJ) against ωB97M-V": {"on_each_pair's_order": {"agree": 15, "disagree": 0}, "mean_difference": 0.288, "mean_absolute_difference_as_percent_of_the_mean_size": 4.1}, "CCSD(T) against ωB97M-V": {"on_each_pair's_order": {"agree": 6, "disagree": 0}, "mean_difference": 0.207, "mean_absolute_difference_as_percent_of_the_mean_size": 3.1}}}, {"quantity": "the adiabatic ionisation energy, in eV", "methods_and_checks": ["Single points in PySCF, in a triple-zeta basis with diffuse functions (quadruple zeta for CCSD(T)), on ωB97X-D3(BJ) structures, with a shared spin–orbit shift and, unless the value is vertical, zero-point energy. A member may never have been made. Each ion has the lowest form that any start reached. Other isomers weren't searched for, and may lie lower. The check that follows covers only the members that are marked as within it. On 23 measured adiabatic ionisation energies of transition metals' compounds (small oxides, carbonyls, Cp compounds and three monofluorides), ωB97M-V is off by a mean of 0.22 eV (2.9%), which passes the limit of 5% that was set beforehand, as do its trends."], "agreement": {"margin": 0.05, "all methods": {"on_each_pair's_order": {"agree": 15, "disagree": 0}}, "PBE0-D3(BJ) against ωB97M-V": {"on_each_pair's_order": {"agree": 15, "disagree": 0}, "mean_difference": 0.293, "mean_absolute_difference_as_percent_of_the_mean_size": 4.4}, "r²SCAN-D4 against ωB97M-V": {"on_each_pair's_order": {"agree": 15, "disagree": 0}, "mean_difference": 0.433, "mean_absolute_difference_as_percent_of_the_mean_size": 6.5}, "B2GP-PLYP-D3(BJ) against ωB97M-V": {"on_each_pair's_order": {"agree": 15, "disagree": 0}, "mean_difference": 0.387, "mean_absolute_difference_as_percent_of_the_mean_size": 5.9}, "CCSD(T) against ωB97M-V": {"on_each_pair's_order": {"agree": 6, "disagree": 0}, "mean_difference": 0.24, "mean_absolute_difference_as_percent_of_the_mean_size": 3.8}}}, {"quantity": "the adiabatic electron affinity, in eV"}, {"quantity": "the peak of the total cross section for ionisation by electrons, in Å²", "methods_and_checks": ["The binary-encounter-Bethe (BEB) model, on PySCF's Hartree–Fock orbitals with its threshold moved to DFT's ionisation energy, or on G₀W₀'s levels from ωB97X-D3(BJ). Both have core potentials beyond Ne. On 1 measured peak cross section of a transition metal's compound, BEB on Hartree–Fock's levels is off by 0.30 Å² (2.0%), but that is too few to judge."], "agreement": {"BEB on G₀W₀'s levels against BEB on Hartree–Fock's levels": {"on_each_pair's_order": {"agree": 15, "disagree": 0}, "mean_difference": 2.65, "mean_absolute_difference_as_percent_of_the_mean_size": 15.2}}}, {"quantity": "the mean static electronic polarisability, in Å³", "methods_and_checks": ["ωB97M-V without its VV10 term, in PySCF, with all electrons in x2c-TZVPPall and diffuse functions. The polarisability is the electronic part alone, from the dipole in small static fields. The check that follows covers only the members that are marked as within it. On 16 measured polarisabilities (of hydrides, halides, three metallocenes and OsO4), ωB97M-V is off by a mean of 0.31 Å³ (3.6%), which passes the limit of 6% that was set beforehand, as do its trends."]}]}